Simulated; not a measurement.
{"formula": "Ti4CN", "space_group": "P2/m", "property": "orbital make-up of the electronic states", "method": {"name": "r²SCAN, with Löwdin's projections of the states", "program": "our DFT code", "known_error": "In our tests on 61 crystals, our DFT code and VASP agreed within 0.05 eV on a centre and 1 point on a share nine times in ten, but another choice of orbitals often changes a share by 10 to 60% of itself, and typically moves a centre by 0.1 eV, or by 0.3 for an early metal's d and 0.7 for a metal's p."}, "notes": ["Our DFT code projects the states on free atoms' orbitals, made orthogonal by Löwdin's method, and our own script averages over energy, so counts and shares are approximate.", "A shell's centre is the mean energy of the middle 80% of its filled states, over all its element's atoms, and its marks are the means around their 10% and 90% points. Its count includes its share of the bonds, so a formally empty shell has one too.", "What a shell has below the lowest energy that is counted, as in the 2s bands of N, O and F, is left out, so its count can be short.", "Energies are from the Fermi level, and states are counted down to −12 eV. A shell may have gaps between its marks, so its centre is a mean and needn't be a level. Weight in a distant band can pull a mark far out, and the centre too.", "Densities of states are of both spins, and are converged to about 5%, except beside narrow peaks and in dips. Those at the Fermi level are averaged over about 0.1 eV, so beside a steep edge they take in its tail.", "The rest of the states lies in shells that aren't named, such as most elements' outer s, or in no orbital, as between the atoms. Most metals' empty p shells aren't projected on, so their neighbours' counts and shares take in part of that weight."], "caution": "The crystal's structure or ground state is in some doubt; see the notes after the results.", "values": {"filled_shells": {"Ti 3d": {"electrons_per_atom": 2.7, "centre_eV": -1.95, "lower_mark_eV": -5.5, "upper_mark_eV": -0.3}, "C 2p": {"electrons_per_atom": 3.4, "centre_eV": -3.5, "lower_mark_eV": -5.0, "upper_mark_eV": -2.1}, "N 2p": {"electrons_per_atom": 4.2, "centre_eV": -5.18, "lower_mark_eV": -6.0, "upper_mark_eV": -3.5}}, "states_at_the_fermi_level_per_eV_per_atom": 0.71, "mean_states_per_eV_per_atom_in_ranges_from_the_fermi_level": {"−1.5 to 0 eV": 0.83, "−0.3 to 0 eV": 0.78, "0 to 0.3 eV": 0.65, "0 to 1.5 eV": 0.57}, "shares_at_the_fermi_level_percent": {"Ti 3d": 88, "C 2p": 2, "N 2p": 1, "the rest": 9}, "states_at_the_fermi_level_per_eV_per_atom_of_its_element": {"Ti 3d": 0.93, "C 2p": 0.11, "N 2p": 0.055}}, "structure": {"cell": {"a": 4.839, "b": 3.024, "c": 5.241, "beta": 90.22}, "sites": [["Ti", "2m", 0.2389, 0, 0.3363], ["Ti", "2n", 0.2425, 0.5, 0.8317], ["C", "1a", 0, 0, 0], ["N", "1f", 0, 0.5, 0.5]], "relaxed_in": "r²SCAN", "starting_structure": "a calculated one from the Alexandria database"}, "ground_state": {"method": "r²SCAN", "program": "our DFT code", "energy_above_hull_meV_per_atom": 42, "magnetic_order": "ferromagnetic", "kind_of_order_is_decided_in_this_method": false}, "notes_on_the_results": {"notes": ["Within 1.5 eV of the Fermi level the density of states, per eV and atom and averaged over about 0.1 eV, is highest (1.03) at −0.70 eV. It stays above half of that from −1.73 to +0.53 eV, which reaches beyond those 1.5 eV. Within 1.5 eV of the Fermi level it is lowest (0.32) at +0.75 eV.", "The remaining notes are on the crystal's structure and ground state.", "Another structure of this formula, one from Alexandria in space group P2_1/c, lies 42 meV per atom below the crystal.", "The magnetic order is undecided, since the lowest states are too close to rank with confidence. DFT often gives a metal weak moments that the real one lacks, so this one's may not be real."]}, "run_times": {"this_property": ["Our DFT code, r²SCAN single point with density of states (6 atoms, 672 k-points, 4,004-point k-mesh for the density of states, spin-polarised): 54 s on 16 vCPUs (AMD EPYC)."]}}